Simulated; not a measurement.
{"material": "amorphous SiO₂/largely crystalline HfO₂ with an oxide layer of 75% Sr and 25% Eu", "family": "dipole layers between amorphous silica and largely crystalline hafnia", "design": {"dopant": "Eu", "codopant": "Sr", "share": 75}, "added_cations_1e14_per_cm2": {"Eu": 1.81, "Sr": 5.44}, "method": "Learned potentials made this structure. NEP89 quenched the two films, and PET-MAD relaxed them, and then, with every mass set to 25 u, melted the middle of the stack at 5000 K, held it at 3200 K for 4.5 ps, cooled it to 1400 K in 9 ps and then to 100 K, and relaxed it. r²SCAN in VASP at 420 eV (PAW, Γ point, dipole correction) then relaxed it for up to 12 steps, towards 0.12 eV/Å. Atoms tagged 0 stayed where the potentials put them, and those tagged 2 moved as one body. A threshold shift is the vacuum step of a blank, which is the same stack with a layer of HfO₂, less this stack's. The learned potential is poor for open 4f shells, so it melted Y in place of Eu, and only the DFT relaxation tells the two apart. There Eu is trivalent, with its 4f electrons held in the core, so their levels are left out of the gap. Our DFT code has no PAW file of Eu, Gd or Yb with 4f in the core, so VASP calculated these cells. The undoped ones are our DFT code's.", "check_against_measurements": "This method missed its check: for six elements, differences between mean shifts were 0.32 V off, where 0.25 was allowed and predicting no change gives 0.44. That supports a large change's direction, and not its size. The other quantities are unchecked. No measured shift was compared for Eu. Measured with Sr alone, in other stacks: the most negative of five caps of unknown dose (Kirsch et al., Applied Physics Letters, 2008), whose shifts were 0.25 to 0.6 V in size (Sivasubramani et al., VLSI Symposium 2007).", "limits": "There is no silicon channel, gate metal or fixed charge, and the layer was put at the interface by hand. The potentials have no explicit long-range electrostatics. PET-MAD's energies favour large dipoles more than r²SCAN's do, so it probably exaggerates differences between layers. The slab's free faces can set its gap. The melt's height is fixed by an assumed volume for each oxide, which the added thickness mostly repeats.", "note": "This is one small glass. Its step scatters from glass to glass by 0.6 to 1.2 V, depending on the layer, so only the mean of many is a prediction. A state's shares are of its weight inside VASP's PAW spheres, and another division would give other shares.", "zero_of_the_shifts": "The blank only adds HfO₂ to HfO₂, which should shift nothing, yet its vacuum step lies 0.26 ± 0.05 V from that of the stack with no layer, for an unknown cause. So the zero of these shifts is unsure by about that much, and those from the blank were mostly more negative than the measured ones.", "threshold_shift_of_all_cells_V": {"mean": -1.008, "standard_error": 0.083, "cells": 128, "mean_from_the_stack_with_no_layer": -0.743}, "r2SCAN": {"vacuum_step_hafnia_less_silica_eV": -1.173, "slab_gap_eV": 3.081, "highest_filled_state_shares": {"O": 0.86, "Si": 0.0, "Hf": 0.02, "Sr": 0.02, "Eu": 0.1}, "lowest_empty_state_shares": {"O": 0.16, "Si": 0.0, "Hf": 0.84, "Sr": 0.0, "Eu": 0.0}, "threshold_shift_V": 0.207, "largest_force_left_eV_per_angstrom": 0.09, "dopants": {"Eu": {"effective_coordination_number": 4.14, "oxygen_bond_angstrom": 2.252, "share_of_its_oxygens_on_Si": 0.6, "share_of_its_oxygens_on_Hf": 0.3}, "Sr": {"effective_coordination_number": 5.35, "oxygen_bond_angstrom": 2.534, "share_of_its_oxygens_on_Si": 0.58, "share_of_its_oxygens_on_Hf": 0.45}}, "Si_O_Si_bridges": 42, "oxygens_on_one_Si": 13, "O_O_bonds": 0}, "HSE06_on_that_structure": {"slab_gap_eV": 4.168}, "structure_from_the_learned_potentials": {"cell_angstrom": [10.5, 10.5, 29.0], "elements": "O Si Si Si O O O Si O O O O O O O Si O O Si Si O O Si O O Si O O Si O Si O Si O Si O O O Si O O O O O Si Si O O O Si O O O O Si O O Si O O O O O Si O Si O Si Si Si O O O O Hf O O O Hf Hf O Hf O Hf Hf O O Hf O O O O Hf O O O O Hf Hf O O O Hf O O Hf O O O O Hf O Hf Hf O O Hf Hf Hf O O O O O O O O O Hf O O Hf Hf Hf Hf O O O O Hf O O O O Sr Eu Eu Sr O Sr O O O Sr O Sr O O O Sr O", "tags": "00010101100101010011101101110001011110000001000010010101011110101100010112121211111222221212111212222222112122211212121121221211112122121122211111111111111111111", "positions_angstrom": [[7.743, 0.365, 5.516], [9.655, 6.299, 8.135], [7.18, 1.645, 6.392], [8.68, 6.297, 11.151], [1.966, 5.513, 5.718], [2.655, 4.201, 9.574], [10.245, 7.582, 7.35], [2.858, 8.617, 9.982], [9.368, 8.018, 11.699], [6.762, 8.245, 5.322], [7.498, 1.3, 7.97], [9.776, 2.378, 10.054], [8.402, 5.485, 7.485], [5.747, 0.273, 12.24], [0.429, 5.288, 8.057], [8.619, 3.083, 10.933], [3.124, 0.401, 6.743], [3.268, 7.054, 7.481], [1.736, 0.091, 12.288], [3.013, 5.638, 10.324], [7.972, 8.56, 15.602], [9.973, 4.476, 5.765], [6.369, 8.701, 15.768], [5.87, 8.109, 17.28], [5.882, 6.712, 7.309], [4.355, 8.046, 17.84], [10.077, 10.225, 10.211], [7.212, 10.15, 10.084], [1.796, 0.036, 7.613], [5.55, 1.588, 6.192], [4.544, 6.226, 8.068], [2.162, 7.056, 10.102], [3.195, 3.532, 8.159], [9.314, 6.648, 9.665], [9.478, 4.395, 13.48], [8.209, 4.58, 10.574], [0.129, 3.594, 14.314], [1.057, 1.199, 8.507], [6.973, 10.341, 8.518], [4.412, 6.795, 5.183], [4.245, 4.676, 7.685], [9.366, 8.758, 5.331], [4.045, 2.17, 8.268], [7.184, 6.626, 11.61], [7.913, 9.271, 5.911], [8.308, 4.665, 6.087], [7.144, 5.593, 5.284], [2.264, 9.379, 8.658], [3.098, 5.362, 11.875], [2.872, 6.86, 5.903], [5.365, 10.351, 8.161], [4.527, 6.024, 9.696], [7.734, 9.245, 7.56], [4.4, 8.572, 10.15], [6.051, 6.814, 5.698], [1.406, 1.286, 11.2], [7.751, 3.126, 6.061], [7.02, 0.613, 11.43], [9.048, 3.079, 12.516], [2.272, 9.286, 11.44], [5.728, 7.704, 14.678], [1.903, 3.441, 7.147], [8.395, 4.933, 14.53], [0.908, 4.65, 6.624], [9.752, 5.589, 12.331], [9.552, 9.591, 11.631], [0.64, 10.018, 6.642], [0.274, 8.526, 6.151], [4.538, 0.976, 7.31], [0.338, 1.159, 9.956], [1.712, 7.989, 5.513], [7.237, 2.181, 10.947], [6.601, 4.033, 20.13], [2.254, 5.807, 21.996], [7.302, 2.133, 19.533], [10.228, 2.312, 21.79], [0.425, 7.864, 16.008], [2.255, 9.308, 21.999], [2.055, 2.502, 19.358], [3.318, 5.64, 20.162], [2.992, 2.0, 17.731], [7.122, 5.754, 18.942], [4.225, 6.793, 18.888], [3.721, 9.306, 23.396], [6.385, 0.564, 22.294], [7.5, 2.315, 21.997], [4.973, 5.813, 21.812], [6.385, 7.562, 22.295], [1.424, 4.455, 20.164], [5.016, 0.56, 23.769], [3.79, 9.364, 18.629], [7.831, 4.064, 23.813], [8.128, 9.35, 19.851], [3.735, 3.913, 19.42], [9.466, 7.7, 19.254], [7.498, 9.313, 22.0], [9.058, 0.67, 19.865], [3.721, 2.306, 23.396], [8.978, 2.312, 23.377], [10.27, 7.562, 23.744], [7.83, 0.565, 23.812], [10.226, 5.811, 21.789], [3.72, 5.807, 23.394], [4.972, 9.312, 21.813], [6.868, 7.539, 20.078], [9.929, 0.782, 17.954], [2.573, 7.556, 23.813], [1.691, 7.327, 20.136], [2.573, 4.057, 23.812], [5.016, 7.558, 23.77], [1.141, 0.557, 22.277], [1.762, 0.666, 20.221], [9.256, 7.957, 17.014], [1.141, 4.057, 22.275], [8.174, 6.282, 17.21], [2.572, 0.556, 23.817], [4.436, 3.505, 17.418], [8.978, 5.811, 23.377], [10.416, 5.926, 19.532], [8.248, 2.036, 17.696], [10.271, 4.059, 23.745], [5.17, 2.726, 15.721], [10.268, 0.562, 23.745], [5.016, 4.06, 23.771], [0.627, 5.735, 17.709], [4.974, 2.314, 21.814], [3.286, 7.905, 16.625], [8.466, 9.674, 17.886], [2.089, 9.318, 19.581], [8.878, 4.781, 19.232], [2.256, 2.306, 21.999], [1.924, 6.444, 16.262], [1.14, 7.558, 22.275], [8.977, 9.311, 23.377], [6.6, 1.503, 16.296], [7.5, 5.812, 21.998], [2.348, 0.595, 13.648], [6.61, 0.35, 20.186], [7.831, 7.561, 23.811], [6.385, 4.062, 22.295], [10.226, 9.312, 21.79], [0.053, 0.839, 16.033], [0.368, 2.505, 18.409], [8.002, 1.912, 15.023], [5.58, 8.368, 12.2], [6.411, 5.612, 15.228], [9.78, 1.385, 14.118], [5.816, 4.609, 11.498], [8.41, 0.121, 12.242], [3.082, 4.013, 14.033], [0.224, 9.989, 12.761], [3.174, 4.792, 16.505], [5.823, 2.069, 18.195], [1.161, 7.157, 12.57], [5.305, 4.813, 13.718], [2.379, 10.42, 16.095], [0.862, 9.732, 18.16], [5.838, 10.232, 15.794], [1.817, 6.007, 14.429], [9.533, 4.009, 16.713], [5.963, 4.93, 17.49]]}, "structure_after_r2SCAN": {"cell_angstrom": [10.5, 10.5, 29.0], "elements": "O Si Si Si O O O Si O O O O O O O Si O O Si Si O O Si O O Si O O Si O Si O Si O Si O O O Si O O O O O Si Si O O O Si O O O O Si O O Si O O O O O Si O Si O Si Si Si O O O O Hf O O O Hf Hf O Hf O Hf Hf O O Hf O O O O Hf O O O O Hf Hf O O O Hf O O Hf O O O O Hf O Hf Hf O O Hf Hf Hf O O O O O O O O O Hf O O Hf Hf Hf Hf O O O O Hf O O O O Sr Eu Eu Sr O Sr O O O Sr O Sr O O O Sr O", "tags": "00010101100101010011101101110001011110000001000010010101011110101100010112121211111222221212111212222222112122211212121121221211112122121122211111111111111111111", "positions_angstrom": [[7.743, 0.365, 5.516], [9.655, 6.299, 8.135], [7.18, 1.645, 6.392], [8.727, 6.354, 11.13], [1.966, 5.513, 5.718], [2.652, 4.206, 9.567], [10.245, 7.582, 7.35], [2.908, 8.609, 9.941], [9.36, 8.046, 11.68], [6.762, 8.245, 5.322], [7.498, 1.3, 7.97], [9.778, 2.392, 10.017], [8.402, 5.485, 7.485], [5.785, 0.307, 12.246], [0.429, 5.288, 8.057], [8.648, 3.131, 10.904], [3.124, 0.401, 6.743], [3.268, 7.054, 7.481], [1.794, 0.1, 12.235], [3.024, 5.634, 10.323], [8.129, 8.703, 15.502], [9.973, 4.476, 5.765], [6.529, 8.92, 15.659], [6.03, 8.297, 17.158], [5.882, 6.712, 7.309], [4.515, 8.248, 17.722], [10.088, 10.23, 10.177], [7.221, 10.182, 10.087], [1.796, 0.036, 7.613], [5.55, 1.588, 6.192], [4.544, 6.226, 8.068], [2.19, 7.067, 10.097], [3.195, 3.532, 8.159], [9.328, 6.709, 9.641], [9.607, 4.469, 13.394], [8.256, 4.623, 10.522], [0.307, 3.702, 14.186], [1.057, 1.199, 8.507], [6.973, 10.341, 8.518], [4.412, 6.795, 5.183], [4.245, 4.676, 7.685], [9.366, 8.758, 5.331], [4.045, 2.17, 8.268], [7.227, 6.642, 11.608], [7.913, 9.271, 5.911], [8.308, 4.665, 6.087], [7.144, 5.593, 5.284], [2.264, 9.379, 8.658], [3.123, 5.372, 11.87], [2.872, 6.86, 5.903], [5.365, 10.351, 8.161], [4.54, 6.01, 9.693], [7.734, 9.245, 7.56], [4.456, 8.541, 10.04], [6.051, 6.814, 5.698], [1.397, 1.302, 11.182], [7.751, 3.126, 6.061], [7.058, 0.654, 11.435], [9.133, 3.155, 12.466], [2.394, 9.319, 11.403], [5.845, 7.964, 14.562], [1.903, 3.441, 7.147], [8.567, 5.047, 14.464], [0.908, 4.65, 6.624], [9.855, 5.643, 12.234], [9.576, 9.609, 11.602], [0.64, 10.018, 6.642], [0.274, 8.526, 6.151], [4.538, 0.976, 7.31], [0.331, 1.173, 9.939], [1.712, 7.989, 5.513], [7.269, 2.225, 10.958], [6.787, 4.222, 20.011], [2.434, 5.991, 21.836], [7.473, 2.326, 19.429], [10.408, 2.496, 21.63], [0.576, 8.054, 15.872], [2.435, 9.492, 21.839], [2.233, 2.692, 19.258], [3.477, 5.832, 20.016], [3.16, 2.208, 17.624], [7.306, 5.937, 18.832], [4.376, 6.999, 18.772], [3.901, 9.49, 23.237], [6.565, 0.747, 22.135], [7.68, 2.498, 21.838], [5.153, 5.996, 21.653], [6.565, 7.745, 22.135], [1.591, 4.646, 20.014], [5.196, 0.744, 23.61], [3.952, 9.572, 18.503], [8.011, 4.247, 23.654], [8.276, 9.524, 19.712], [3.915, 4.099, 19.334], [9.608, 7.863, 19.136], [7.678, 9.497, 21.84], [9.236, 0.809, 19.775], [3.901, 2.49, 23.237], [9.158, 2.496, 23.218], [10.45, 7.746, 23.584], [8.009, 0.748, 23.652], [10.406, 5.995, 21.63], [3.9, 5.99, 23.235], [5.152, 9.496, 21.654], [7.023, 7.724, 19.95], [10.101, 0.951, 17.888], [2.753, 7.74, 23.653], [1.845, 7.521, 19.998], [2.753, 4.241, 23.653], [5.196, 7.742, 23.61], [1.321, 0.741, 22.118], [1.936, 0.848, 20.078], [9.43, 8.128, 16.912], [1.321, 4.24, 22.115], [8.344, 6.466, 17.122], [2.752, 0.74, 23.658], [4.605, 3.708, 17.342], [9.158, 5.994, 23.217], [10.573, 6.105, 19.413], [8.426, 2.197, 17.617], [10.451, 4.242, 23.586], [5.321, 2.929, 15.643], [10.448, 0.745, 23.585], [5.196, 4.244, 23.611], [0.766, 5.937, 17.588], [5.154, 2.497, 21.654], [3.443, 8.098, 16.511], [8.65, 9.853, 17.762], [2.262, 9.5, 19.466], [9.059, 4.95, 19.113], [2.436, 2.489, 21.839], [2.075, 6.649, 16.185], [1.32, 7.742, 22.115], [9.157, 9.495, 23.218], [6.772, 1.726, 16.218], [7.68, 5.996, 21.838], [2.38, 0.635, 13.597], [6.78, 0.54, 20.04], [8.011, 7.745, 23.652], [6.565, 4.246, 22.136], [10.406, 9.495, 21.63], [0.27, 1.053, 16.001], [0.541, 2.666, 18.346], [8.19, 2.073, 14.963], [5.617, 8.386, 12.127], [6.579, 5.847, 15.146], [9.987, 1.456, 14.032], [5.867, 4.653, 11.463], [8.471, 0.173, 12.214], [3.209, 4.132, 14.039], [0.3, 9.947, 12.694], [3.323, 5.016, 16.506], [6.002, 2.3, 18.099], [1.199, 7.244, 12.554], [5.382, 5.027, 13.667], [2.583, 10.628, 16.05], [1.012, 9.875, 18.07], [6.035, 10.457, 15.745], [1.962, 6.134, 14.388], [9.729, 4.15, 16.614], [6.121, 5.129, 17.421]]}, "run_times": ["melt and quench of 2 cells with the learned potential PET-MAD, 64 runs (161 atoms): 1,931 to 5,747 s each on 4 vCPUs (AMD EPYC, Intel Xeon).", "r²SCAN relaxation in VASP, 128 runs (161 atoms): 1,063 to 5,224 s each on 16 vCPUs (AMD EPYC, Intel Xeon).", "HSE06 single point in VASP, 4 runs (161 atoms): 1,303 to 2,457 s each on 16 vCPUs (AMD EPYC, Intel Xeon)."]}